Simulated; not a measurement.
{"title": "PH₃(g) + Cl* → PH₂* + HCl(g), at a surface Ga atom on GaAs(001)-c(4×4)α", "sort": "exchange with a surface group", "process": "epitaxy on GaAs from the vapour, or its doping, pretreatment or contamination", "equation": "PH₃(g) + Cl* → PH₂* + HCl(g)", "surface": "GaAs(001)-c(4×4)α: blocks of three Ga–As dimers on a whole layer of As. It is clean but for the reacting site. The site is the two atoms of one dimer (Ga and As), of which the first bears Cl and the second H. The step takes place at the first of those two atoms. That dimer is the middle one of its block. In the equation, * marks a group on the surface.", "molecules": ["phosphine"], "series": [{"series": "exchange with a surface group, as the reaction changes (crystal: GaAs; face: (001)-c(4×4)α; cover of the other sites: none; other atom's group: H; at a surface Ga atom)", "what_changes": "the reaction", "here": "PH₃(g) + Cl* → PH₂* + HCl(g)"}, {"series": "exchange with a surface group, as the face changes (reaction: PH₃(g) + Cl* → PH₂* + HCl(g); crystal: GaAs; cover of the other sites: none; other atom's group: H; at a surface Ga atom)", "what_changes": "the face", "here": "(001)-c(4×4)α"}], "method": {"slab": "The slab has 8 atomic layers, and was built at the bulk's r²SCAN+rVV10 lattice constants. Its lowest two layers are held, as is the underside's ending of H on three dangling bonds in four. The top's reconstruction and cover were chosen, and weren't tested against others. For this record DFT relaxed all but the 28 held atoms of the slab's 76 (Ga₂₇As₃₅H₁₃Cl), in a periodic cell of 11.30 by 11.30 Å at 90° (1.28 nm²) that is 27.5 Å high.", "dft": "Plane-wave PAW DFT in our DFT code, with a cutoff of 510 eV (around which the plane waves fade out), a 2×2 mesh of k-points shifted from Γ by 0.5 and 0.5 of a step, Gaussian smearing of 0.02 eV and a dipole correction. Each gas is one molecule in a box, at the same cutoff. Structures were converged on r²SCAN+rVV10's own forces, to 0.03 eV/Å unless a doubt says otherwise, by our optimiser, in which a learned potential only chooses the next point. Each energy is then a single point with a search for lower electronic states, magnetic ones included. The values in HSE06-D3(BJ), rev-vdW-DF2 and RPBE are such single points on r²SCAN+rVV10's structures, and not those methods' own minima or saddles. RPBE has no dispersion term, so can put a state that dispersion binds, as it does a large adsorbed molecule, far too high.", "search": "Paths were searched with the potential PET-MAD (PET-MAD-S 1.6, learned from r²SCAN without spin), with D3(BJ) added. From 1 choice of reacting atoms it relaxed 112 poses with the bonds half made, tried to climb from 16 of them to saddles, and drove the bonds from 10 other starts, and found 26 paths, repeats included. 2 of the lowest paths were then tried in DFT. The record gives one that runs downhill from the gas if there is one, and otherwise the lowest, preferring those without side reactions. Each saddle has a negative curvature in DFT, and was followed down on both sides. A lower path, or another reaction altogether, may exist. Any barrier between the gas and the path's start wasn't searched for in DFT.", "zero_point_terms": "They are harmonic, from the vibrations of 10 atoms at and around the reacting bonds, with all the others held. Each is for r²SCAN+rVV10's own states, and needn't suit a method whose value is between others.", "warnings": "The optimiser's points go through the program's interface for dynamics, which can warn of a trajectory's energy whenever the search jumps to an unrelated structure. A real change of electronic state at a given structure shows against its single point, and is then listed as a doubt."}, "known_errors": ["This sort of step hasn't been checked against measurements. Where 17 of our saddles' energies from the gas were set against experiments, mostly for small molecules on silicon and metals, r²SCAN+rVV10 was off by 0.38 eV on average (70% of their mean size), and too low in 16. On the same structures the error was 0.30 eV (55%) in rev-vdW-DF2, 0.28 eV (51%) in RPBE.", "In 94 random steps of this kind, a second search with two to four times the tries found a path more than 0.1 eV lower, or one with no barrier, in 6, where barriers averaged 1.0 eV. Six slower ones hadn't ended, and neither search can find a mechanism that wasn't among its routes.", "On our structures, mostly of non-metals, VASP's single points repeated 133 of r²SCAN+rVV10's barriers to 0.008 eV on average (1% of their mean size), and 159 reaction energies to 0.012 eV (1%). A finer k-mesh moved such values by under 0.01 eV on average (under 1%), and by 0.17 eV at most.", "Energies are electronic ones, extrapolated to no smearing, with no zero-point, thermal or entropy terms and no spin–orbit coupling. They hold for this slab and coverage, and the slab's size wasn't varied for this case."], "doubts": ["Some of these results are doubtful; see the notes after them."], "reacting_bonds": {"site_and_mechanism": "the molecule's H atom bonds to the surface group's Cl atom, and the rest of the molecule stays on the surface", "bonds_to_form": ["H78–Cl76"], "bonds_to_break": ["P77–H78"], "pairs_that_the_search_drew_together": ["P77–Ga4"], "bonds_free_to_break_or_stay": ["Ga4–Cl76"]}, "outcome": "One saddle was found on the path.", "values": [{"quantity": "barrier", "definition": "The energy of the saddle less that of the adsorbed complex. The path itself starts 0.24 eV above the latter, and no barrier between those two was calculated.", "eV": {"r²SCAN+rVV10": 1.68, "HSE06-D3(BJ)": 1.72, "rev-vdW-DF2": 1.51, "RPBE": 1.6}, "agreement": "The slab's 3 methods with dispersion span 0.21 eV, or 12% of r²SCAN+rVV10's value.", "zero_point_term_to_add_eV": {"r²SCAN+rVV10": -0.12}}, {"quantity": "saddle's energy from the gas", "definition": "The energy of the saddle less that of the reactants apart. It's negative where the saddle lies below the gas's level.", "eV": {"r²SCAN+rVV10": 0.84, "HSE06-D3(BJ)": 0.78, "rev-vdW-DF2": 0.81, "RPBE": 1.31}, "agreement": "The slab's 3 methods with dispersion agree on the sign, and span 0.06 eV, or 7% of r²SCAN+rVV10's value. RPBE, without dispersion, has the same sign as r²SCAN+rVV10.", "zero_point_term_to_add_eV": {"r²SCAN+rVV10": -0.05}}, {"quantity": "reverse barrier", "definition": "The energy of the saddle less that of the path's end.", "eV": {"r²SCAN+rVV10": 0.06, "HSE06-D3(BJ)": 0.12, "rev-vdW-DF2": 0.09, "RPBE": 0.12}, "agreement": "The slab's 3 methods with dispersion span 0.06 eV.", "zero_point_term_to_add_eV": {"r²SCAN+rVV10": -0.06}}, {"quantity": "adsorption energy", "definition": "The energy of the adsorbed complex less that of the reactants apart. It's negative where the gas binds, before it reacts. Only places near the reacting sites were searched.", "eV": {"r²SCAN+rVV10": -0.84, "HSE06-D3(BJ)": -0.94, "rev-vdW-DF2": -0.69, "RPBE": -0.29}, "agreement": "The slab's 3 methods with dispersion agree on the sign, and span 0.25 eV, or 30% of r²SCAN+rVV10's value. RPBE, without dispersion, has the same sign as r²SCAN+rVV10.", "zero_point_term_to_add_eV": {"r²SCAN+rVV10": 0.07}}, {"quantity": "reaction energy", "definition": "The energy of the products apart less that of the reactants apart. It's negative where the step releases energy. The surface after was relaxed from this path's end, and may not be in its lowest form.", "eV": {"r²SCAN+rVV10": 0.65, "HSE06-D3(BJ)": 0.56, "rev-vdW-DF2": 0.6, "RPBE": 0.63}, "agreement": "The slab's 3 methods with dispersion agree on the sign, and span 0.09 eV, or 14% of r²SCAN+rVV10's value. RPBE, without dispersion, has the same sign as r²SCAN+rVV10.", "zero_point_term_to_add_eV": {"r²SCAN+rVV10": -0.03}}, {"quantity": "reaction energy before anything leaves", "definition": "The energy of the path's end less that of the reactants apart.", "eV": {"r²SCAN+rVV10": 0.78, "HSE06-D3(BJ)": 0.67, "rev-vdW-DF2": 0.72, "RPBE": 1.18}, "agreement": "The slab's 3 methods with dispersion agree on the sign, and span 0.11 eV, or 14% of r²SCAN+rVV10's value. RPBE, without dispersion, has the same sign as r²SCAN+rVV10.", "zero_point_term_to_add_eV": {"r²SCAN+rVV10": 0.01}}, {"quantity": "desorption energy of what leaves", "definition": "The energy of the products apart less that of the path's end. It includes the surface's relaxation afterwards, and no barrier to it was searched for.", "eV": {"r²SCAN+rVV10": -0.13, "HSE06-D3(BJ)": -0.11, "rev-vdW-DF2": -0.12, "RPBE": -0.55}, "agreement": "The slab's 3 methods with dispersion agree on the sign, and span 0.02 eV, or 15% of r²SCAN+rVV10's value. RPBE, without dispersion, has the same sign as r²SCAN+rVV10.", "zero_point_term_to_add_eV": {"r²SCAN+rVV10": -0.04}}], "rate_constants": {"about": "log₁₀ of rates in s⁻¹ over one saddle at one site, by harmonic transition-state theory. Each takes its method's energies, and r²SCAN+rVV10's quantum vibrations of the atoms that the zero-point terms cover, with those under 50 cm⁻¹ raised to that. The spread is that of the methods with dispersion. It isn't the whole error, since tunnelling, other paths, anharmonic motion and the other atoms' entropy are left out. None is given where a barrier is too low for the theory, or from a molecule that the method binds by under 3kT. They haven't been checked against measurements, and aren't rates of growth or etching.", "tables": [{"of": "From the gas over the saddle. It's for a free site and an ideal gas at 1 Torr, and holds while adsorbed molecules mostly desorb again. None is given where they would mostly fill the site.", "rates": [{"celsius": 400, "log10_per_second": {"r²SCAN+rVV10": -2.9, "HSE06-D3(BJ)": -2.5, "rev-vdW-DF2": -2.7, "RPBE": -6.4}, "spread_in_decades": 0.4}, {"celsius": 550, "log10_per_second": {"r²SCAN+rVV10": -1.7, "HSE06-D3(BJ)": -1.3, "rev-vdW-DF2": -1.5, "RPBE": -4.5}, "spread_in_decades": 0.4}, {"celsius": 700, "log10_per_second": {"r²SCAN+rVV10": -0.8, "HSE06-D3(BJ)": -0.5, "rev-vdW-DF2": -0.7, "RPBE": -3.2}, "spread_in_decades": 0.3}]}, {"of": "From the adsorbed complex over the saddle. The molecule can desorb instead, so this doesn't rank gases by how readily they react.", "rates": [{"celsius": 400, "log10_per_second": {"r²SCAN+rVV10": 1.3, "HSE06-D3(BJ)": 1.0, "rev-vdW-DF2": 2.6, "RPBE": 2.0}, "spread_in_decades": 1.6}, {"celsius": 550, "log10_per_second": {"r²SCAN+rVV10": 3.5, "HSE06-D3(BJ)": 3.3, "rev-vdW-DF2": 4.6, "RPBE": 4.0}, "spread_in_decades": 1.3}, {"celsius": 700, "log10_per_second": {"r²SCAN+rVV10": 5.0, "HSE06-D3(BJ)": 4.8, "rev-vdW-DF2": 5.9, "RPBE": null}, "spread_in_decades": 1.1}]}]}, "states": {"about": "All of these are r²SCAN+rVV10's, unless a key names another method. An atom's number is its place in the cell, and a bonded neighbour is any atom within about 1.3 times the sum of the covalent radii, which at a saddle can be a mere contact. Energies count from the surface before the step, with any arriving gas far away. An imaginary wavenumber is from DFT's curvature along a direction that the optimiser's model gave, so its size is a lower limit. Stiff vibrations are the harmonic ones above 1300 cm⁻¹, of the atoms around the reacting bonds alone. Bader's charges are left out where their basins were doubtful, and on a slab with covalent bonds between like atoms, where their signs can mislead. Löwdin's are on another scale, and are too positive by the electrons that their orbitals miss, as their mean shows. A slab's gap and edges are those of the whole thin slab at its k-points, surface states and underside included, so they aren't the material's own. Those points omit Γ, so they can overstate even the slab's gap, and serve only to compare states. Where a molecule has no bound empty level, its LUMO is a state of its box. The dipole is the whole cell's, and is positive where its positive end is on top.", "in_order": [{"state": "the surface before the step", "is": "a minimum", "lengths_Å": {"Ga4–Cl76": 2.16}, "stiff_vibrations_per_cm": [2181], "bonded_neighbours_Å": {"Ga4": "Cl76 2.16, As11 2.43, As10 2.43, As6 2.59", "Cl76": "Ga4 2.16"}, "loewdin_charges_e": {"Ga4": 0.31, "Cl76": -0.27, "mean of all atoms": 0.03}, "gap_eV": {"r²SCAN+rVV10": 1.05, "HSE06-D3(BJ)": 1.5}, "band_edges_from_the_vacuum_eV": {"r²SCAN+rVV10": {"highest_filled": -5.29, "lowest_empty": -4.25}, "HSE06-D3(BJ)": {"highest_filled": -5.51, "lowest_empty": -4.01}}, "dipole_e_Å": -0.41}, {"state": "the arriving gas", "is": "a molecule of PH₃", "lengths_Å": {"P77–H78": 1.42}, "stiff_vibrations_per_cm": [2395, 2403, 2405], "bonded_neighbours_Å": {"P77": "H78 1.42, H79 1.42, H80 1.42", "H78": "P77 1.42"}, "loewdin_charges_e": {"P77": 0.06, "H78": 0.04, "mean of all atoms": 0.05}, "homo_lumo_gap_eV": {"r²SCAN+rVV10": 6.77, "HSE06-D3(BJ)": 6.92}}, {"state": "the adsorbed complex", "is": "a minimum off the path, the lowest that was found with the gas whole, which may lie at another site", "energy_eV": -0.84, "lengths_Å": {"P77–H78": 1.41, "P77–Ga2": 2.48, "P77–As8": 3.77}, "stiff_vibrations_per_cm": [2169, 2438, 2461, 2464], "bonded_neighbours_Å": {"Ga2": "As8 2.42, As10 2.43, As3 2.53, P77 2.48", "As8": "Ga2 2.42, Ga16 2.42, Ga17 2.46", "P77": "H79 1.41, H80 1.41, H78 1.41, Ga2 2.48", "H78": "P77 1.41"}, "loewdin_charges_e": {"Ga2": 0.06, "As8": -0.17, "P77": 0.37, "H78": 0.07, "mean of all atoms": 0.03}, "gap_eV": {"r²SCAN+rVV10": 1.04, "HSE06-D3(BJ)": 1.5}, "dipole_e_Å": 0.1, "other_bonds_since_the_reactants": "Ga2–P77 formed"}, {"state": "the path's start", "is": "a minimum", "energy_eV": -0.6, "lengths_Å": {"H78–Cl76": 3.28, "P77–H78": 1.41, "P77–Ga4": 2.46, "Ga4–Cl76": 2.19}, "other_bonds_since_the_reactants": "Ga4–As6 parted"}, {"state": "the saddle", "is": "a saddle", "energy_eV": 0.84, "lengths_Å": {"H78–Cl76": 1.47, "P77–H78": 1.83, "P77–Ga4": 2.35, "Ga4–Cl76": 2.56}, "angles_deg": {"P77–H78–Cl76": 139, "Ga4–Cl76–H78": 71}, "imaginary_wavenumber_per_cm": 412, "stiff_vibrations_per_cm": [2109, 2407, 2439], "bonded_neighbours_Å": {"Ga4": "P77 2.35, As11 2.40, As10 2.40, Cl76 2.56", "Cl76": "H78 1.47, Ga4 2.56", "P77": "H79 1.41, H80 1.41, H78 1.83, Ga4 2.35", "H78": "Cl76 1.47, P77 1.83"}, "loewdin_charges_e": {"Ga4": 0.27, "Cl76": -0.16, "P77": 0.05, "H78": 0.19, "mean of all atoms": 0.03}, "gap_eV": {"r²SCAN+rVV10": 1.21, "HSE06-D3(BJ)": 1.66}, "dipole_e_Å": -0.01, "other_bonds_since_the_reactants": "Ga4–As6 parted"}, {"state": "the path's end", "is": "a minimum", "energy_eV": 0.78, "lengths_Å": {"H78–Cl76": 1.31, "P77–H78": 2.41, "P77–Ga4": 2.33, "Ga4–Cl76": 2.85}, "stiff_vibrations_per_cm": [2113, 2352, 2393, 2601], "bonded_neighbours_Å": {"Ga4": "P77 2.33, As11 2.41, As10 2.41", "Cl76": "H78 1.31", "P77": "H79 1.42, H80 1.42, Ga4 2.33", "H78": "Cl76 1.31"}, "loewdin_charges_e": {"Ga4": 0.28, "Cl76": -0.09, "P77": -0.05, "H78": 0.25, "mean of all atoms": 0.03}, "gap_eV": {"r²SCAN+rVV10": 1.21, "HSE06-D3(BJ)": 1.65}, "dipole_e_Å": 0.0, "other_bonds_since_the_reactants": "Ga4–As6 parted"}, {"state": "the surface after the step", "is": "a minimum", "lengths_Å": {"P77–Ga4": 2.32}, "stiff_vibrations_per_cm": [2168, 2370, 2378], "bonded_neighbours_Å": {"Ga4": "P77 2.32, As10 2.45, As11 2.45, As6 2.62", "P77": "H79 1.42, H80 1.42, Ga4 2.32"}, "loewdin_charges_e": {"Ga4": 0.15, "P77": -0.04, "mean of all atoms": 0.03}, "gap_eV": {"r²SCAN+rVV10": 1.04, "HSE06-D3(BJ)": 1.49}, "band_edges_from_the_vacuum_eV": {"r²SCAN+rVV10": {"highest_filled": -4.97, "lowest_empty": -3.92}, "HSE06-D3(BJ)": {"highest_filled": -5.19, "lowest_empty": -3.69}}, "dipole_e_Å": -0.18}, {"state": "the leaving gas", "is": "a molecule of HCl", "lengths_Å": {"H78–Cl76": 1.28}, "stiff_vibrations_per_cm": [2972], "bonded_neighbours_Å": {"Cl76": "H78 1.28", "H78": "Cl76 1.28"}, "loewdin_charges_e": {"Cl76": -0.19, "H78": 0.28, "mean of all atoms": 0.05}, "homo_lumo_gap_eV": {"r²SCAN+rVV10": 7.77, "HSE06-D3(BJ)": 8.29}}]}, "structures": {"about": "Positions in Å of the reacting groups and the atoms that hold them, with the vacuum along +z. The slab is periodic in its plane, so two bonded atoms may be printed a cell apart. The minima and saddles are r²SCAN+rVV10's.", "the path's start": "Ga4 5.66 5.71 16.75; As10 7.10 4.29 15.43; As11 4.27 7.12 15.38; Cl76 6.47 6.63 18.57; P77 4.16 4.30 18.10; H78 4.89 3.82 19.21; H79 3.17 5.06 18.74; H80 3.48 3.15 17.66", "the saddle": "Ga4 5.52 5.52 16.69; As10 7.13 4.28 15.41; As11 4.29 7.13 15.40; Cl76 6.59 6.57 18.76; P77 4.39 4.42 18.44; H78 5.61 5.56 19.19; H79 3.02 4.68 18.22; H80 4.43 3.04 18.14", "the path's end": "Ga4 5.46 5.46 16.73; As10 7.12 4.30 15.42; As11 4.30 7.12 15.42; Cl76 6.87 6.75 18.85; P77 4.42 4.42 18.54; H78 6.08 5.90 19.45; H79 3.10 4.78 18.14; H80 4.38 3.14 17.92"}, "notes_on_the_results": {"doubts": ["The products apart lie below the path's end, so the surface or the molecule has rearranged, and the desorption energy is no plain binding energy.", "In the adsorbed complex, from which the barrier counts, the gas is bonded to Ga2 and not to the reacting site. It binds there by 0.84 eV in r²SCAN+rVV10, so much of that value may be its release, and not the reaction's own barrier."]}, "run_times": ["relaxations with the learned potential PET-MAD and D3(BJ) (76 atoms): 27 s on 8 vCPUs (AMD EPYC).", "search for the step's paths with the learned potential PET-MAD and D3(BJ) (80 atoms): 476 s on 16 vCPUs (Intel Xeon).", "r²SCAN+rVV10 relaxation in our DFT code, with the learned potential PET-MAD choosing the steps, 5 runs (76 to 80 atoms): 89 to 292 s each on 16 vCPUs (AMD EPYC, Intel Xeon).", "r²SCAN+rVV10 single point in our DFT code, with a search for lower electronic states, 8 runs (76 to 80 atoms): 109 to 263 s each on 16 vCPUs (AMD EPYC, Intel Xeon).", "r²SCAN+rVV10 relaxation of a molecule in our DFT code, with the learned potential PET-MAD choosing the steps, 3 runs (2 to 4 atoms): 12 to 22 s each on 8 vCPUs (AMD EPYC, Intel Xeon).", "r²SCAN+rVV10 single point of a molecule in our DFT code, with a search for lower electronic states, 2 runs (2 to 4 atoms): 16 to 22 s each on 8 vCPUs (AMD EPYC, AMD EPYC 9755).", "r²SCAN+rVV10 search for saddles and their ends in our DFT code, with the learned potential PET-MAD choosing the steps (80 atoms): 812 s on 16 vCPUs (Intel Xeon).", "rev-vdW-DF2 single point of a molecule in our DFT code, with a search for lower electronic states, 2 runs (2 to 4 atoms): 9 to 37 s each on 8 vCPUs (AMD EPYC, Intel Xeon).", "RPBE single point of a molecule in our DFT code, with a search for lower electronic states, 2 runs (2 to 4 atoms): 6 to 7 s each on 8 vCPUs (AMD EPYC, AMD EPYC 9755).", "HSE06-D3(BJ) single point of a molecule in our DFT code, with a search for lower electronic states, 2 runs (2 to 4 atoms): 10 to 40 s each on 8 vCPUs (AMD EPYC, Intel Xeon).", "rev-vdW-DF2 single point in our DFT code, with a search for lower electronic states (76 atoms): 403 s on 16 vCPUs (Intel Xeon).", "RPBE single point in our DFT code, with a search for lower electronic states (76 atoms): 142 s on 16 vCPUs (AMD EPYC).", "HSE06-D3(BJ) single point in our DFT code, with a search for lower electronic states (76 atoms): 36 s on one H100.", "rev-vdW-DF2 single points on 4 structures in our DFT code, with a search for lower electronic states (80 atoms): 2,210 s on 16 vCPUs (Intel Xeon).", "RPBE single points on 4 structures in our DFT code, with a search for lower electronic states (80 atoms): 565 s on 16 vCPUs (AMD EPYC).", "HSE06-D3(BJ) single points on 4 structures in our DFT code, with a search for lower electronic states (80 atoms): 89 s on one H100.", "r²SCAN+rVV10 force constants by finite differences in our DFT code, 5 runs (76 to 80 atoms): 798 to 2,085 s each on 16 vCPUs (AMD EPYC, AMD EPYC 9755, Intel Xeon).", "r²SCAN+rVV10 force constants by finite differences in our DFT code, 2 runs (2 to 4 atoms): 36 to 75 s each on 8 vCPUs (AMD EPYC, Intel Xeon)."]}